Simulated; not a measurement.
{"formula": "La5AuSe8", "space_group": "I-4", "property": "effective masses", "method": {"name": "r²SCAN+rVV10 without spin–orbit coupling or phonons, as the bare bands' conductivity masses, averaged over each edge's carriers at 300 K", "program": "The DFT code and BoltzTraP2 26.3.1", "known_error": "In our tests against HSE06 with spin–orbit coupling, r²SCAN's mean masses were 8% off for the electrons of 12 semiconductors and 13% off for the holes of nine, which were mostly too light."}, "notes": ["A carrier's mass is the harmonic mean over directions.", "The distance to the next band is the least at one k-point, among the states within 0.1 eV of the edge.", "Spin–orbit coupling on its heavy atoms can change the masses markedly.", "Coordinates of k are in the reciprocal axes of the conventional cell."], "caution": "The crystal's structure or ground state is in some doubt; see the notes after the results.", "structure": {"cell": {"a": 8.951, "c": 9.176}, "sites": [["La", "2a", 0, 0, 0], ["La", "8g", 0.1308, 0.251, 0.6148], ["Au", "2c", 0, 0.5, 0.25], ["Se", "8g", 0.0632, 0.1876, 0.2927], ["Se", "8g", 0.0802, 0.3169, 0.9303]], "relaxed_in": "r²SCAN+rVV10", "starting_structure": "a calculated one from the Alexandria database"}, "values": {"electron_mass_mₑ": 0.74, "electron_masses_by_direction_mₑ": {"in the ab plane": 0.53, "along c": 3.5}, "electron_density_of_states_mass_mₑ": 1.7, "effective_density_of_conduction_states_at_300_K_per_cm3": 5.5e+19, "conduction_bottom_at": "near k = (0, 0, 0.44)", "distance_to_the_next_conduction_band_eV": 0.03, "hole_mass_mₑ": 0.99, "hole_masses_by_direction_mₑ": {"in the ab plane": 0.67, "along c": 27}, "hole_density_of_states_mass_mₑ": 2.6, "effective_density_of_valence_states_at_300_K_per_cm3": 1.1e+20, "valence_top_at": "zone-boundary point k = (0.5, 0.5, 0)", "distance_to_the_next_valence_band_eV": 0.86}, "ground_state": {"method": "r²SCAN+rVV10", "program": "dft", "energy_above_hull_meV_per_atom": 87, "magnetic_order": "none"}, "notes_on_the_results": {"notes": ["The remaining notes are on the crystal's structure and ground state.", "At its size, the gap in r²SCAN+rVV10 is typically 20 to 40% too narrow, by our tests, and can be under half the real one."]}, "run_times": {"this_property": ["r²SCAN+rVV10 single point with band energies, 5 runs (14 atoms, 3×3×3 k-mesh): from 11 s (bands at 32 k-points) to 69 s (bands at 320 k-points) on 16 vCPUs (AMD EPYC), summing to 3.8 min.", "r²SCAN+rVV10 single point with band energies, 2 runs (14 atoms, 3×3×3 k-mesh): 15 s (bands at 1 k-point) and 20 s (bands at 11 k-points) on 4 vCPUs (AMD EPYC).", "BoltzTraP2, band interpolation and Boltzmann transport (14 atoms, 3 bands, 478 irreducible k-points): 14 s on 4 vCPUs (AMD EPYC).", "Together these used 64 vCPU-minutes."]}}